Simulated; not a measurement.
{"formula": "Ga4GeSb2Te", "space_group": "I-42m", "property": "point defect", "of": {"defect": "Ga vacancy"}, "method": {"name": "DD-RSH-CAM supercell at one k-point, with the atoms held where r²SCAN+rVV10 left them after a search in PBEsol, and corrected for its size", "program": "VASP 6.6.1, with our DFT code for the band gap and the permittivities, and pydefect 0.10.1 for the correction", "known_error": "This sort of defect wasn't checked systematically, but donors' levels deeper than 0.1 eV were 0.4 eV from measured ones on average, and anion vacancies' 0.2 eV."}, "notes": ["Charges from +1 to −3 were calculated, in a supercell of 48 atoms whose images lie 11.3 Å apart. There, at one mean-value k-point, away from Γ, VASP relaxed 26 defect structures with PBEsol, and then, with r²SCAN+rVV10, the best at each charge that the defect held. A relaxation stops, often at its first step in the second functional, once it is predicted to gain under 4 meV more in the first or 8 meV in the second, and that gain is counted. One that runs out of steps may have up to 50 meV left. The size correction (after Kumagai and Oba) uses a static permittivity of 16.1 to 16.5 by axis.", "The remaining notes are on the crystal's structure and ground state.", "The ground state's two gaps alone don't show whether spin–orbit coupling has inverted the bands.", "Without spin–orbit coupling, a narrow gap in r²SCAN+rVV10 of a compound of Sb, Te, Hg or Tl can be too wide as well as too narrow.", "With spin–orbit coupling a gap in r²SCAN+rVV10 is usually too narrow, unless the bands are inverted, so it needn't be nearer the real one than the gap without."], "caution": "Some of these results are doubtful; see the notes after them.", "structure": {"cell": {"a": 6.022, "c": 12.047}, "sites": [["Ga", "8i", 0.228, 0.228, 0.1223], ["Ge", "2a", 0, 0, 0], ["Sb", "4d", 0, 0.5, 0.25], ["Te", "2b", 0, 0, 0.5]], "relaxed_in": "r²SCAN+rVV10", "starting_structure": "a calculated one, made by putting other elements into a structure from the Materials Project or the Crystallography Open Database and relaxing it with the learned potential PET-OMat"}, "values": {"host_band_gap_eV": 0.92, "stable_charges": null, "transition_levels": [{"charges": "+1/0", "above_valence_band_eV": null, "below_conduction_band_eV": null}, {"charges": "0/-2", "above_valence_band_eV": null, "below_conduction_band_eV": null}, {"charges": "-2/-3", "above_valence_band_eV": 0.66, "below_conduction_band_eV": 0.26}]}, "ground_state": {"method": "r²SCAN+rVV10", "program": "our DFT code", "energy_above_hull_meV_per_atom": 5, "magnetic_order": "none"}, "notes_on_the_results": {"notes": ["VASP then ran DD-RSH-CAM on five of the defect's structures and on the perfect cell, with the atoms held. Those are the states that were stable in r²SCAN or might become so, and the hybrid hasn't tested any other charge. The valence-band top is the perfect cell's highest level, moved by r²SCAN's step from its k-point to the true top, and the gap of 0.9 eV is DD-RSH-CAM's by our DFT code. These values leave out spin–orbit coupling, which narrows the ground state's gap by 0.19 eV. DD-RSH-CAM's share of exact exchange falls from 100% at short range to 7% at long range, which is the inverse of the crystal's electronic permittivity, and is half way between at 0.4 Å.", "The study in r²SCAN has these doubts. The closed shell at a charge of −1 came out unstable beside a stable open one, from whose structure it wasn't started. So a lower form or spin of it may have been missed, and its energy and levels aren't settled. That charge may be the lowest in mid-gap, so the energy there isn't settled. The hybrid ran only on its structures, so a level beside a charge of −1 isn't settled here either.", "A carrier is widely spread in the hybrid. In so small a cell its exchange with itself and the size correction then make its level too deep, so that isn't settled. In our tests such acceptors came out 0.15 to 0.35 eV deeper than measured.", "As the Fermi level rises through the gap, the defect's charge seems to go from +1 to 0, then −2, then −3. (+1/0) isn't settled, and came out 0.06 eV above the valence-band top and 0.87 eV below the conduction-band bottom. (0/−2) isn't settled, and came out 0.35 eV above the valence-band top and 0.57 eV below the conduction-band bottom. It takes more than one electron at once, but there the charge −1 lies 0.01 eV higher, so near that a negative U isn't shown. (−2/−3) lies 0.66 eV above the valence-band top and 0.26 eV below the conduction-band bottom.", "Counting from the valence-band top, the study from r²SCAN+rVV10's energies, in HSE06's gap of 0.9 eV, has (0/−2) at 0.13 eV; (−2/−3) at 0.61 eV. That puts (0/−2) 0.78 eV and (−2/−3) 0.30 eV below HSE06's conduction-band bottom. Not all of that study's levels are settled.", "At a charge of −3, its nearest Ge (at first 2.44 Å away) moves about 0.55 Å inwards, its 2 nearest Sb (at first 2.63 Å away) move about 0.35 Å inwards, and its nearest Te (at first 2.75 Å away) moves about 0.1 Å inwards. At a charge of −2, with one unpaired electron and 48% of the atoms' spin on two Sb, its nearest Ge (at first 2.44 Å away) moves about 0.55 Å inwards, its 2 nearest Sb (at first 2.63 Å away) move about 0.35 Å inwards, and its nearest Te (at first 2.75 Å away) moves about 0.05 Å inwards. At a charge of 0, with one unpaired electron and 57% of the atoms' spin on one Ge and one Sb, its nearest Ge (at first 2.44 Å away) moves by under 0.05 Å on average, its 2 nearest Sb (at first 2.63 Å away) move about 0.3 Å inwards, and its nearest Te (at first 2.75 Å away) moves about 0.15 Å inwards. At a charge of +1, one Sb atom nearby moves 2.2 Å, into the empty site, and then has 1 Ge at 2.69 Å, 1 Sb at 2.87 Å and 1 Te at 2.88 Å.", "At a charge of 0 a carrier has a wide orbital, which in so small a cell gains up to 0.12 eV too much by exchange with itself, so it may be bound that much less.", "At a charge of −1 or above, the vacancy's holes can bond the anions around it in many ways. So further starting structures brought those anions together, or moved one towards the empty site. The most promising new structures, if any, were also relaxed in r²SCAN+rVV10, and count where it finds them clearly lower. A still lower one isn't ruled out. That near the conduction-band bottom, and at so high a charge, (−2/−3) may not lie in the gap at all, given the error of the correction for the cell's size.", "At a charge of +1 it has in effect become Sb on Ga's site beside a vacancy of Sb. No barrier to that change was calculated, so a plain vacancy may persist, with other levels. Only the nearest neighbours are listed, so longer bonds may be left out."]}, "run_times": {"this_property": ["Our DFT code, r²SCAN DFPT permittivity and Born charges with their ground state (8 atoms, 200 k-points, further k-points of its own for the field's response): 1.9 min on 4 vCPUs (AMD EPYC 9R05).", "Our DFT code, RPA@r²SCAN dielectric matrix at one q-point with its ground state (8 atoms, 4 k-points, 911 empty bands, 150 eV screening cutoff): 13 s on 16 vCPUs (AMD EPYC).", "Our DFT code, DD-RSH-CAM single point (8 atoms, 75 k-points): 29 s on 16 vCPUs (AMD EPYC).", "Our DFT code, DD-RSH-CAM's screened stand-in single point with band energies (8 atoms, 75 k-points, bands at 2 k-points): 46 s on 16 vCPUs (AMD EPYC).", "Our DFT code, r²SCAN single point, 2 runs (8 atoms): 8 s (75 k-points) and 9 s (200 k-points) on 4 vCPUs (Intel Xeon).", "Our DFT code, r²SCAN single point with band energies, 3 runs (8 atoms, 5×5×5 k-mesh): from 9 s (bands at 4 k-points) to 20 s (bands at 70 k-points) on 4 vCPUs (Intel Xeon), summing to 39 s.", "Our DFT code, HSE06 single point with band energies (8 atoms, 75 k-points, bands at 1 k-point): 53 s on 16 vCPUs (AMD EPYC).", "Our DFT code, r²SCAN DFPT Γ-point phonons, permittivity and Born charges with their ground state (8 atoms, 200 k-points, further k-points of its own for the field's response): 2.4 min on 16 vCPUs (Intel Xeon).", "pydefect, finite-size charge corrections, 32 runs: 2 to 3 s each on 4 vCPUs, summing to 74 s.", "Its runs, timed or not, include those on the perfect crystal, and the semilocal search for the defect's structures."]}}